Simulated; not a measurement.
{"formula": "InSiS3", "space_group": "P-31m", "property": "large polarons", "method": {"name": "r²SCAN+rVV10, by Fröhlich's model and Feynman's solution of it, from the band masses, the Born charges and the vibrations at Γ, with the response to a field in r²SCAN", "program": "dft", "known_error": "In our tests on six simple semiconductors and halides, the electrons' coupling lay within 20% of the value that follows from measurements in five (listed by Devreese, arXiv:cond-mat/0004497) and was half of it in CuCl (whose measured phonon we took from memory), and holes, edges of d or f bands and compounds of Pb, Bi or Po weren't tested."}, "notes": ["Spin–orbit coupling is left out. Where an edge is made of the levels of In, other than s levels, it can change that carrier's mass severalfold, and the other values change with the mass.", "Masses are in electron masses, at the polar phonons' energy from each band edge, and α is the Fröhlich coupling. The model leaves out short-range forces, which can trap a carrier whatever its α.", "Here k is in the reciprocal vectors of the cell that is given.", "The remaining notes are on the crystal's structure and ground state.", "The gap in r²SCAN+rVV10 is typically 20 to 30% too narrow, by our tests."], "structure": {"cell": {"a": 6.209, "c": 6.546}, "sites": [["In", "2c", "1/3", "2/3", 0], ["Si", "2e", 0, 0, 0.1721], ["S", "6k", 0.3324, 0, 0.2568]], "relaxed_in": "r²SCAN+rVV10", "starting_structure": "a calculated one from the Alexandria database"}, "values": {"electron_frohlich_coupling": 0.672, "electron_polaron_binding_meV": 22, "electron_polaron_mass_m_e": 0.26, "hole_frohlich_coupling": 1.95, "hole_polaron_binding_meV": 65, "hole_polaron_mass_m_e": 2.1, "mean_longitudinal_polar_phonon_meV": 32}, "ground_state": {"method": "r²SCAN+rVV10", "program": "dft", "energy_above_hull_meV_per_atom": 0, "magnetic_order": "none"}, "notes_on_the_results": {"notes": ["ε∞ is 6.25 and ε₀ is 11.4, and 1/ε∞ − 1/ε₀, as a mean over directions, is 0.0674. The longitudinal polar modes that screen most lie between 19 and 68 meV. One mean stands for them only roughly.", "Electrons, at Γ: the conductivity mass is 0.23, and α uses ⟨√m⟩² = 0.23. Summed over the polar modes, α is 0.67, and with a mean phonon of 32 meV the length √(ħ/2mω) is 22.9 Å. The polaron is bound by 21.9 meV, and its mass is 0.26.", "Holes, at a point near k = (0.36, 0.27, 0.18): the conductivity mass is 1.3, and α uses ⟨√m⟩² = 1.8. Summed over the polar modes, α is 1.95, and with a mean phonon of 33 meV the length √(ħ/2mω) is 8.0 Å. The polaron is bound by 65.4 meV, and its mass is 2.1. With the band's anisotropy, the coupling adds to the polaron's mass, to first order, as α = 2.48 would in a round band. By direction and band, the masses run from about 0.57 to 4.0 or more, so one mass stands for them only roughly.", "Each band within 0.12 eV of an edge is calculated out to 0.4 Å⁻¹ from it, and interpolated smoothly between the calculated directions. The conductivity mass is from the carriers' mean squared speed in those bands, by Boltzmann's weights. Their kT is set to two fifths of the phonons' energy, so that a parabolic band's current would be carried at that energy.", "For the coupling and the range of masses, a band is taken as a parabola in each direction, which understates α and the polaron's mass where it flattens further out. Where it doesn't reach the phonons' energy, the parabola is fitted where it comes nearest to that, and is rough. In the coupling, a split-off band counts by its Boltzmann factor at 300 K, or is left out if it's over 0.04 eV away and flat in some direction. A polaron's mass is the conductivity mass times the factor that Feynman's whole solution gives for the ellipsoid that best fits its band."]}, "run_times": {"this_property": ["r²SCAN+rVV10 finite-difference Γ-point phonons with their ground state (10 atoms, 81 k-points): 23 s on 16 vCPUs (AMD EPYC).", "r²SCAN DFPT permittivity and Born charges with their ground state (10 atoms, 81 k-points, further k-points of its own for the field's response): 2.6 min on 4 vCPUs (AMD EPYC 7R43).", "r²SCAN+rVV10 single point with band energies, 2 runs (10 atoms, 4×4×4 k-mesh): 7 s (bands at 1 k-point) and 15 s (bands at 56 k-points) on 4 vCPUs (AMD EPYC).", "r²SCAN+rVV10 single point with band energies (10 atoms, 4×4×4 k-mesh, bands at 393 k-points): 10 s on 16 vCPUs (AMD EPYC).", "Together these used 21 vCPU-minutes."]}}